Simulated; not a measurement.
{"formula": "Sr2Pt4GeAs3", "space_group": "P-4m2", "property": "Bader charges", "method": {"name": "r²SCAN, with Bader's analysis of the density", "program": "our DFT code", "known_error": "In our tests on over 100 crystals, our DFT code's and VASP's mean charges of an element differed by 0.01 e in the median, and by about 0.3 e at most, in perchlorates, where our DFT code's match a calculation with all the electrons."}, "notes": ["Sites are numbered by element in the order of the structure's list, and are given only where an element's atoms differ by 0.05 e or more.", "A Bader charge is not an oxidation state: in a salt it's usually smaller, and in an alloy it also counts how the atoms share the space.", "Our own script averages the atoms' charges, and gives any maximum of the density on a bond between two like atoms of a non-metal or metalloid to those atoms.", "Electrons between the atoms, as in an electride, count as an atom's unless the density has a maximum there.", "The values leave out spin–orbit coupling."], "values": {"mean_charges_e": {"Sr": 1.44, "Pt": -0.77, "Ge": 0.33, "As": -0.04}, "charges_of_unlike_sites_e": {"Pt1": -0.59, "Pt2": -0.59, "Pt3": -0.94}, "mean_basin_volumes_Å3": {"Sr": 17.7, "Pt": 22.9, "Ge": 16.5, "As": 18.5}}, "structure": {"cell": {"a": 4.465, "c": 9.982}, "sites": [["Sr", "2g", 0, 0.5, 0.2507], ["Pt", "1a", 0, 0, 0], ["Pt", "1b", 0.5, 0.5, 0], ["Pt", "2g", 0, 0.5, 0.6195], ["Ge", "1c", 0.5, 0.5, 0.5], ["As", "1d", 0, 0, 0.5], ["As", "2g", 0, 0.5, 0.8718]], "relaxed_in": "r²SCAN", "starting_structure": "a calculated one from the Alexandria database"}, "ground_state": {"method": "r²SCAN", "program": "our DFT code", "energy_above_hull_meV_per_atom": 82, "magnetic_order": "none"}, "run_times": {"this_property": ["Our DFT code, r²SCAN single point with Bader charges (10 atoms, 432 k-points): 38 s on 4 vCPUs (AMD EPYC)."]}}